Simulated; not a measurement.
{"step": "CH3C(CH3)NH* → CH3C(CH3)N* + H*", "face": "Mo(110)", "about": "Part of a network of reactions for the thermal atomic layer deposition of Mo on itself. The slab was cut from the crystal at rev-vdW-DF2's lattice (a = 3.149 Å), and is 6.7 Å thick, with its lowest 50% of atoms held. In rev-vdW-DF2's tests of this slab with Cl, CO and an adatom, a finer k-mesh than the energies' moved an energy of adsorption by up to 0.03 eV (1.5%), a wider cell (where the site was the same) by 0.02 eV (0.8%), and more held layers by 0.02 eV (0.9%), where the percentages are of those energies' mean size. ", "method": "Plane-wave PAW DFT in our DFT code. rev-vdW-DF2 made the structures and vibrations, from starts that learned potentials proposed, and r²SCAN+rVV10, optB88-vdW and RPBE are single points on those structures. optB88-vdW is close kin to rev-vdW-DF2, so their agreement shows little, and RPBE has no dispersion, so it binds large fragments too weakly. A star marks what is adsorbed. Each fragment is alone in its cell on a clean face, where a film that grows is crowded and rough. Energies are electronic, with no zero-point energy unless they say so. The slab is Mo64, with its lowest 32 atoms held, in a cell of 1.12 nm² by 25 Å, with a dipole correction. Its k-mesh is 2×2 shifted for structures and 3×3 for energies, which are extrapolated from a Gaussian smearing of 0.2 eV. Each energy had a search for lower electronic states. rev-vdW-DF2's also tested for a magnet, and the other methods have spin only where it found one. Wavenumbers are with the slab held still, so by the reduced mass the stretch of a bond to one of its atoms is too low, by up to about half where that atom is much the lighter. Reactants and products are each at their lowest found, and apart, from runs that aren't among those timed here. Free molecules and solids were relaxed in rev-vdW-DF2 too, in cells and meshes of their own, and each method has one cutoff for them and the slab. Atoms count as bonded within 1.22 times the sum of their covalent radii plus 0.1 Å, and hollows of different stacking aren't told apart.", "search": "The learned potential PET-MAD began 18 scans and 40 guesses with the bonds half made, and refined the lowest, which it also tried at 24 other places. Another learned potential climbed from 32 copies of the lowest tops. DFT tried 4 of the lowest paths, and a lower one may exist. Moves between sites and conformers are taken to be faster than the step. One calculator jumped between all these structures, which is the likely cause of any warning on its trajectory's energy.", "known_errors": ["Against 15 barriers of small molecules on Ru, Rh, Ir and NiAl, derived from measurements (three are those of functionals that match molecular beams, one of them RPBE), the mean absolute error was 0.41 eV (46% of the mean size) in rev-vdW-DF2, 0.50 (55%) in r²SCAN+rVV10, 0.35 (39%) in optB88-vdW and 0.16 (18%) in RPBE. On average rev-vdW-DF2 put the 7 from the gas 0.56 eV (77%) too low, the 5 splittings on the surface 0.29 eV (31%) too low and the 3 recombinations 0.28 eV (22%) too high. In rev-vdW-DF2, 29 differences between them of over 0.2 eV (0.87 on average) were 58% off, and 86% had the right sign. So rev-vdW-DF2 missed our pass mark (0.2 eV and 25%, with differences under 50% off and 85% right in sign). RPBE met it. Trends between faces are barely tested. No measured case had a halogen, a precursor or a large ligand, or was on Mo or a silicide.", "A random 162 steps were searched again on PET-MAD alone, about three times as hard and from another seed. In rev-vdW-DF2 its top was over 0.1 eV lower (about 14% of a typical barrier) in 24, and that much higher in 11. Only 10 of the lower ones were converged saddles that lead to the products, and those were at most 0.5 eV lower.", "As a test of the program alone, VASP made r²SCAN+rVV10 single points on the same structures for 1099 steps of smaller fragments without spin. Its barriers differed from our DFT code's by a mean 0.004 eV (0.6% of their mean size), and by at most 0.03."], "outcome": "The top is a saddle that was converged on DFT's forces, with a negative curvature along its mode. DFT relaxations from its two sides gave the structures before and after it. Those could stop at 0.05 eV/Å, so either may be a shelf and no true minimum.", "top_above_the_reactants_eV": {"rev-vdW-DF2": 0.57, "r²SCAN+rVV10": 0.63, "optB88-vdW": 0.6, "RPBE": 0.55, "range": "0.08 eV, 14% of their mean size (0.06 eV without RPBE)"}, "top_above_the_free_molecule_eV": {"rev-vdW-DF2": -1.52, "r²SCAN+rVV10": -1.66, "optB88-vdW": -1.48, "RPBE": -0.27, "range": "1.39 eV, 113% of their mean size (0.18 eV without RPBE)", "signs": "agree"}, "reaction_energy_eV": {"rev-vdW-DF2": -1.07, "r²SCAN+rVV10": -1.14, "optB88-vdW": -1.06, "RPBE": -1.1, "range": "0.08 eV, 7% of their mean size (0.08 eV without RPBE)", "signs": "agree"}, "rates": {"about": "By transition-state theory, at kT/h over the highest in free energy of the top and the two sides, with no tunnelling, diffusion or count of equivalent paths. Where two fragments meet, a constant is per site, and is to be multiplied by both coverages. The adsorbate's atoms vibrate harmonically on a rigid slab, with imaginary modes and those under 50 cm⁻¹ raised to that, which understates the entropy of what is loosely bound.", "°C": [200, 300, 400], "forward": {"rev-vdW-DF2_zero_point_change_to_the_top_eV": -0.17, "rev-vdW-DF2_prefactor_over_the_top_at_300_°C_per_s": "2.3e+13", "log10_rate_constant_per_s": {"rev-vdW-DF2": [8.9, 9.8, 10.4], "r²SCAN+rVV10": [8.3, 9.3, 10.0], "optB88-vdW": [8.6, 9.5, 10.2], "RPBE": [9.2, 10.0, 10.6], "range": [0.9, 0.7, 0.6], "range_without_RPBE": [0.6, 0.5, 0.4]}}, "backward": {"rev-vdW-DF2_zero_point_change_to_the_top_eV": -0.05, "rev-vdW-DF2_prefactor_over_the_top_at_300_°C_per_s": "1.8e+13", "log10_rate_constant_per_s": {"rev-vdW-DF2": [-3.8, -0.8, 1.4], "r²SCAN+rVV10": [-5.2, -1.9, 0.4], "optB88-vdW": [-4.0, -0.9, 1.2], "RPBE": [-3.9, -0.9, 1.3], "range": [1.4, 1.1, 1.0], "range_without_RPBE": [1.4, 1.1, 1.0]}}, "from_the_gas": {"about": "Of an ideal gas that is trapped at every collision, and then either leaves or takes this step, on 15 sites a nm².", "collisions_per_site_and_s_at_10_Pa": [11000.0, 9700.0, 9000.0], "log10_chance_per_collision": {"rev-vdW-DF2": [0.0, 0.0, 0.0], "r²SCAN+rVV10": [0.0, 0.0, 0.0], "optB88-vdW": [0.0, 0.0, 0.0], "RPBE": [-0.6, -1.2, -1.6], "range": [0.6, 1.2, 1.6], "range_without_RPBE": [0.0, 0.0, 0.0]}}}, "in_rev-vdW-DF2": {"apart": {"CH3C(CH3)NH*": "C to 1 Mo; H to 1 Mo; N to 2 Mo", "CH3C(CH3)N*": "C to 1 Mo; N to 3 Mo", "H*": "H to 3 Mo"}, "along_the_path": {"before": {"eV_against_the_top_on_the_structures_mesh": -0.47, "parting_N10–H11_Å": 1.03, "bonded": "C to 1 Mo; H to 1 Mo; C to 2 Mo; N to 2 Mo"}, "top": {"eV_against_the_top_on_the_structures_mesh": 0.0, "parting_N10–H11_Å": 1.37, "bonded": "C to 1 Mo; N to 3 Mo; H to 1 Mo"}, "after": {"eV_against_the_top_on_the_structures_mesh": -1.6, "parting_N10–H11_Å": 3.13, "bonded": "C to 1 Mo; N to 3 Mo; H to 3 Mo"}}, "at_the_top": {"bonds_to_the_slab_Å": {"C5–Mo(s)": [2.34], "N10–Mo(s)": [2.11, 2.14, 2.23], "H11–Mo(s)": [1.86]}, "own_bonds_Å": {"C1–C5": 1.51, "C5–C6": 1.51, "C5–N10": 1.39}, "bader_charge_e": -0.87, "bader_charges_e": {"C1": 0.02, "C5": 0.26, "C6": 0.02, "N10": -1.19}, "work_function_eV": {"clean": 4.84, "with_it": 4.3}, "d_band_centre_of_the_bonded_atoms_when_clean_eV": -0.21, "largest_move_of_a_slab_atom_Å": 0.13, "wavenumbers_cm-1": "1142i 70 115 137 202 222 228 259 324 363 401 532 573 795 908 949 988 1039 1171 1265 1339 1351 1365 1408 1417 1428 1519 2786 2880 2883 2952 3010 3019", "structure_Å": "C1 0.00 0.00 3.20; H2 -0.56 -0.34 4.10; H3 -0.63 0.74 2.67; H4 0.92 0.50 3.54; C5 0.33 -1.18 2.32; C6 1.13 -2.25 3.01; H7 2.07 -1.85 3.42; H8 0.55 -2.70 3.84; H9 1.39 -3.11 2.34; N10 -0.64 -1.60 1.42; H11 -1.40 -2.70 1.77; Mo(s) 0.94 -0.76 0.10; Mo(s) -0.84 -3.26 0.09; Mo(s) -1.88 -0.61 0.04"}}, "notes": ["No barrier was sought between the gas and its adsorbed state."], "run_times": ["a search for a fragment's poses with the learned potential PET-MAD (75 atoms): 155 s on 16 vCPUs (AMD EPYC).", "a search for a step's saddles with the learned potential PET-MAD (75 atoms): 672 s on 16 vCPUs (AMD EPYC).", "rev-vdW-DF2 search for a saddle and its ends in our DFT code, with the learned potential PET-MAD choosing the steps, 2 runs (75 atoms): 374 to 866 s each on 16 vCPUs (AMD EPYC).", "rev-vdW-DF2 relaxation of a slab in our DFT code (64 atoms): 29 s on 16 vCPUs (AMD EPYC).", "rev-vdW-DF2 single point on a slab in our DFT code, with a search for lower electronic states, 3 runs (64 to 75 atoms): 20 to 281 s each on 16 vCPUs (AMD EPYC).", "r²SCAN+rVV10 single point on a slab in our DFT code, with a search for lower electronic states, 2 runs (64 to 75 atoms): 139 to 166 s each on 16 vCPUs (AMD EPYC).", "optB88-vdW single point on a slab in our DFT code, with a search for lower electronic states, 2 runs (64 to 75 atoms): 41 to 68 s each on 16 vCPUs (AMD EPYC).", "RPBE single point on a slab in our DFT code, with a search for lower electronic states, 2 runs (64 to 75 atoms): 40 to 45 s each on 16 vCPUs (AMD EPYC).", "searches for saddles and their ends with a learned potential, and not DFT (75 atoms): 12 s on one shared H100.", "rev-vdW-DF2 force constants of an adsorbate by finite differences in our DFT code, 2 runs (75 atoms): 417 to 464 s each on 16 vCPUs (AMD EPYC)."]}